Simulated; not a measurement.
{"formula": "Ba2Ag15Sn2", "space_group": "R-3m", "property": "optical response and colour of a metal", "method": {"name": "r²SCAN", "program": "dft", "known_error": "In our tests on 21 metals, its reflectance near 633 nm missed the measured one by 4 percentage points in the median, but by 19 to 28 in copper, TiN and AuAl₂, and in an earlier test by 38 in VN."}, "notes": ["The spectrum is that of independent particles, without local fields or spin–orbit coupling. The free electrons' damping isn't calculated, but taken as 0.1 eV. The transitions between bands are smeared by 0.1 eV, and their lifetimes, which would smooth peaks and dips, are left out.", "A reflectance is a flat surface's at normal incidence, and the colour is that of its mirror reflection in daylight. They and ε are means over polarisations. The film is free-standing and has that mean ε, and the sunlight is AM1.5G. The sphere is far smaller than the wavelength, and a value for a range is a mean over photon energy.", "r²SCAN puts the filled d bands of Ag too high, so any transitions from them begin too low, in a true metal by some tenths of an eV.", "The lowest plasmon is taken as the first energy at which ε₁ rises through zero with an ε₂ under 2, or under 5 if that zero is sharp. The strongest peak of energy loss can lie far higher."], "structure": {"cell": {"a": 9.96, "c": 14.132}, "sites": [["Ba", "6c", 0, 0, 0.3468], ["Ag", "9d", 0.5, 0, 0.5], ["Ag", "18f", 0.3062, 0, 0], ["Ag", "18h", 0.1659, 0.8341, 0.1773], ["Sn", "6c", 0, 0, 0.1001]], "relaxed_in": "r²SCAN", "starting_structure": "a calculated one from the Alexandria database"}, "values": {"unscreened_plasma_energy_of_free_electrons_eV": 3.67, "least_unscreened_plasma_energy_over_polarisations_eV": 3.34, "polarisation_of_plasmon_and_onset": "along c", "lowest_plasmon_eV": 7.83, "interband_onset_eV": null, "reflectance_percent": {"450 nm": 65, "550 nm": 71, "633 nm": 74, "650 nm": 74}, "permittivity_at_633_nm": {"ε1": -14, "ε2": 12}, "interband_ε2": {"0.5 eV": 110, "0.75 eV": 76, "1 eV": 51, "1.25 eV": 33, "1.5 eV": 20, "2 eV": 11, "3 eV": 4.3, "5 eV": 4.6}, "plasmonic_quality_−ε1/ε2_at_633_nm": 1.2, "colour_CIELAB": {"L*": 87, "a*": 0, "b*": 5, "C*": 5}, "sunlight_absorbed_by_an_opaque_piece_percent": 27, "daylight_through_a_10_nm_film_percent": 35, "width_of_hyperbolic_range_eV": 0.0, "absorption_of_a_small_sphere_in_water_um2_per_um3": {"400 to 700 nm": 30, "700 to 1350 nm": 3.3}, "mean_interband_ε2_from_800_to_2500_nm": 54}, "ground_state": {"method": "r²SCAN", "program": "dft", "energy_above_hull_meV_per_atom": 79, "magnetic_order": "none"}, "notes_on_the_results": {"notes": ["The free electrons' plasma energy is 3.67 eV (3.3 across c and 4.3 along c). The plasmon is given for light polarised along c, where the crystal conducts best. With the transitions between bands, the lowest plasmon lies at 7.83 eV, where that polarisation's ε₁ rises through zero and ε₂, with the free electrons' part, is 1.8. By axis, the lowest plasmons are: none under 8 eV across c and 7.83 eV along c.", "Up to 8 eV, the mean ε₂ of the transitions between bands has a local peak of 5.6 at 4.4 eV. For light polarised along c, the ε₂ of the transitions between bands is already over 1 at 0.3 eV, the lowest energy that is looked at, so no onset is given. A clear window, in which it stays under 1 just above the plasmon, is looked for only where the plasmon lies under 5 eV.", "At 633 nm, depending on the polarisation, it reflects 73% across c and 77% along c, a contrast of 4 points.", "Between 0.5 and 5 eV, a small sphere of it in water absorbs with its most prominent peak at 3.20 eV, where its cross-section for each volume is 84 μm² per μm³ and ε is −3.2 + 3.7i for the polarisation that absorbs most. The sphere's plasmon needs ε₁ near −3.5 and a small ε₂.", "From 7.84 eV to 8 eV, the highest that is looked at, ε₁ is negative for one polarisation and positive for another. But to count as hyperbolic it has to be larger in size than ε₂ in both, and no such range is 0.05 eV wide. Within that stretch it comes nearest at 7.91 eV, where ε is −0.07 + 1.8i across c and 0.06 + 1.8i along c."]}, "run_times": {"this_property": ["r²SCAN single point with independent-particle optics (19 atoms, 175 k-points, 292 bands, k·p interpolation between the k-points): 2.9 min on 16 vCPUs (Intel Xeon)."]}}